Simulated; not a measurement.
{"formula": "NaYZnCl6", "space_group": "P-31c", "property": "electric field gradients and quadrupole couplings", "method": {"name": "r²SCAN+rVV10", "program": "dft", "known_error": "In our tests on 74 crystals, 83 quadrupole couplings of various elements lay typically 10% from the measured ones, and within 25% four times in five, though small ones can be far off."}, "notes": ["The gradients are for atoms at rest. Vzz is the tensor's principal value of largest size. A coupling is the size of eQVzz/h, for the isotope's tabulated quadrupole moment Q (Stone, IAEA, INDC(NDS)-0833, 2021).", "The remaining notes are on the crystal's structure and ground state.", "The gap of a halide in r²SCAN+rVV10 is typically 25 to 35% too narrow, by our tests."], "structure": {"cell": {"a": 6.517, "c": 12.044}, "sites": [["Na", "2b", 0, 0, 0], ["Y", "2c", "1/3", "2/3", 0.25], ["Zn", "2d", "2/3", "1/3", 0.25], ["Cl", "12i", 0.0204, 0.3643, 0.6308]], "relaxed_in": "r²SCAN+rVV10", "starting_structure": "a calculated one from the Alexandria database"}, "values": {"sites": {"Na": {"Vzz_1e21_V_per_m2": -0.042, "asymmetry": 0.0, "isotope": "23Na", "quadrupole_coupling_size_MHz": 0.105, "highest_NQR_line_MHz": 0.052}, "Y": {"Vzz_1e21_V_per_m2": 2.19, "asymmetry": 0.0}, "Zn": {"Vzz_1e21_V_per_m2": -0.21, "asymmetry": 0.0, "isotope": "67Zn", "quadrupole_coupling_size_MHz": 0.614, "highest_NQR_line_MHz": 0.184}, "Cl": {"Vzz_1e21_V_per_m2": -6.73, "asymmetry": 0.73, "Vzz_axis": "at 88° to its shortest bond (to Zn)", "isotope": "35Cl", "quadrupole_coupling_size_MHz": 13.3, "highest_NQR_line_MHz": 7.22}}}, "ground_state": {"method": "r²SCAN+rVV10", "program": "dft", "energy_above_hull_meV_per_atom": 22, "magnetic_order": "none"}, "notes_on_the_results": {"notes": ["By Löwdin's projections, Cl's p orbital along the axis of Vzz holds 1.92 electrons, and the two across it 1.83 each on average. These counts move charge from anions to cations, so they compare only between sites with like neighbours, and to about 0.03 electron. In our tests an imbalance of under 0.2 electron followed the gradient poorly."]}, "run_times": {"this_property": ["r²SCAN+rVV10 single point with electric field gradients (18 atoms, 108 k-points): 11 s on 16 vCPUs (Intel Xeon).", "r²SCAN+rVV10 single point (18 atoms, 108 k-points): 6 s on 16 vCPUs (AMD EPYC).", "Together these used 4.5 vCPU-minutes."]}}